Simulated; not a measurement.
{"material": "amorphous SiO₂/largely crystalline HfO₂ with an oxide layer of Li, at 10.9×10¹⁴ cations/cm²", "family": "thinner and thicker dipole layers between amorphous silica and largely crystalline hafnia", "design": {"dopant": "Li", "codopant": null, "share": 50, "cations": 12}, "added_cations_1e14_per_cm2": {"Li": 10.88}, "method": "Learned potentials made this structure. NEP89 quenched the two films, and PET-MAD relaxed them, and then, with every mass set to 25 u, melted the middle of the stack at 5000 K, held it at 3200 K for 4.5 ps, cooled it to 1400 K in 9 ps and then to 100 K, and relaxed it. r²SCAN in our DFT code at 500 eV (PAW, Γ point, dipole correction) then relaxed it for up to 12 steps, towards 0.12 eV/Å. Atoms tagged 0 stayed where the potentials put them, and those tagged 2 moved as one body. The undoped stacks' and crystalline oxides' values were calculated beforehand in our DFT code, with the same PAW files. A threshold shift is the vacuum step of a blank, which is the same stack with a layer of HfO₂, less this stack's. The blank's layer has as many cations as this one. What HSE06 adds to the blank is taken from a blank with eight. No cell was tested for whether bonds still join the silica to the hafnia.", "check_against_measurements": {"summary": "At these doses this method failed its check, on La, Al and Y. With 4 cations their shifts from the blank were 0.165 V off (root mean square), where predicting no shift gives 0.166, and with 12 they were 0.37 V off, against 0.29. From the stack with no layer, which wasn't the check's zero, they were 0.05 and 0.20 V off. At both doses the three came out in the measured order, and differences between them were 0.04 and 0.31 V off, against 0.26 and 0.47 for predicting none. The measured values were interpolated or scaled from other doses. The other elements, and the gap, thickness and energy, are unchecked.", "properties": {}}, "limits": "There is no silicon channel, gate metal or fixed charge, and the layer was put at the interface by hand. The potentials have no explicit long-range electrostatics. PET-MAD's energies favour large dipoles more than r²SCAN's do, so it probably exaggerates differences between layers. The slab's free faces can set its gap. The melt's height is fixed by an assumed volume for each oxide, which the added thickness mostly repeats.", "zero_of_the_shifts": "The blank only adds HfO₂ to HfO₂, which should shift nothing, yet its vacuum step lies 0.41 ± 0.05 V from that of the stack with no layer, for an unknown cause. So the zero of these shifts is unsure by about that much, and those from the blank were mostly more negative than the measured ones.", "cells": 125, "threshold_shift_V": {"mean": -1.073, "standard_error": 0.085}, "added_thickness_angstrom": {"mean": 1.398, "standard_error": 0.022}, "slab_gap_r2SCAN_plus_HSE06_opening_eV": {"mean": 4.949, "standard_error": 0.055}, "energy_per_cation_from_crystalline_oxide_eV": {"mean": -0.625, "standard_error": 0.02}, "single_cells_shifts_V": [-1.0, 0.44, -2.17, 1.37, -1.82, -0.91, -1.81, -0.48, -0.37, -0.32, -1.03, -0.07, -0.12, -0.25, -0.06, -2.44, -0.46, -1.19, -0.65, -1.07, -1.08, 0.1, -1.56, -1.67, -1.38, -1.04, -2.38, -2.65, -0.86, -1.73, -1.58, -2.17, -1.4, -0.99, -0.12, -0.35, -2.26, -1.27, -1.4, -1.27, -2.0, -3.1, -1.01, -0.25, 0.49, -0.15, -0.49, 2.36, -2.11, -1.68, -0.99, -1.47, -0.89, -2.63, 2.08, -1.74, -0.28, -1.33, -2.05, -0.68, -0.13, -1.59, -1.25, -0.98, -1.16, -0.03, -0.37, -1.33, -1.0, -2.22, -1.24, 0.33, -1.92, -1.58, -1.51, -0.73, -0.69, 0.35, -1.47, -0.87, -0.66, -1.74, -0.85, -1.69, -0.43, -1.44, -2.04, -0.8, -0.68, -0.24, -1.58, -2.11, -2.58, -2.02, -0.97, -0.51, -1.03, 0.23, 0.19, -1.51, -1.3, -2.04, -2.36, -1.68, -0.56, -2.24, -1.64, -1.24, -1.74, -0.72, -2.77, -2.7, -0.26, -0.71, 0.55, -1.04, -1.06, 0.02, -0.28, -0.97, -1.23, 0.17, -3.47, -2.06, -1.5], "report": "Means over 125 cells, each ± its standard error. Learned potentials melted, quenched and relaxed them, and r²SCAN relaxed their middles further.\nLeft out: 3 because an atom of the melt reached an outer face.\nThreshold shift from the blank: −1.07 ± 0.09 V. Single cells scatter by 0.95 V, with quartiles of −1.68, −1.06 and −0.46 V.\nThat is a dipole of −0.26 ± 0.02 D for each added cation, counted positive where the hafnia's side is positive.\nFrom the stack with no layer, the shift would be −0.67 ± 0.08 V. At this dose that zero came nearer the measurements, on the three elements that were compared.\nFormal ionic charges on the same atoms, with no electronic screening, would give −1.30 ± 0.29 V from the blank.\nIn 4 of the cells, HSE06 at fixed atoms moves the shift by −0.02 ± 0.02 V. That isn't included.\nNo measured shift was compared for Li.\nLi: effective coordination number 3.1, with Li–O bonds of 1.95 Å. Of its oxygens, 61% also bind Si and 60% Hf. Its depths have a standard deviation of 2.6 Å.\nAgainst the stack with no layer, Si–O–Si bridges change by −3.4 ± 0.2 a cell, and oxygens on just one Si by +7.1 ± 0.3. Against the blank, whose HfO₂ itself opens about two bridges, they change by −1.0 ± 0.2 and +2.3 ± 0.3.\nThickness added to the stack with no layer: +1.40 ± 0.02 Å. The melt was held 1.37 Å taller, by an assumed 12.6 Å³ for each added cation with its oxygen, so this thickness mostly repeats an input.\nGap of the whole slab: 4.95 ± 0.06 eV, against 5.10 in the blank. It is r²SCAN's mean of 3.93 eV, plus the 1.02 eV that HSE06 adds in 4 of the cells.\nIn r²SCAN the highest filled state lies 94% on O, with 38% in the two unmelted outer layers. In r²SCAN the lowest empty state lies 49% on O, 39% on Hf, 9% on Si, with 72% in the two unmelted outer layers. A state's shares are as our DFT code divides it among the atoms, and another division would give other shares.\nEnergy to take in a cation from Li₂O (space group 225, relaxed in r²SCAN in VASP): −0.62 ± 0.02 eV. It includes what the fast quench leaves in the glass.\nThe blank's layer has as many cations as this one. What HSE06 adds to the blank is taken from a blank with eight. No cell was tested for whether bonds still join the silica to the hafnia.\nr²SCAN's root mean square force on the melted atoms was 0.21 eV/Å before it relaxed them. The largest force left in a cell has a median of 0.10 eV/Å, and is at most 0.92.", "run_times": ["melt and quench of 2 cells with the learned potential PET-MAD, 64 runs (162 atoms): 2,382 to 5,534 s each on 4 vCPUs (AMD EPYC, Intel Xeon).", "r²SCAN relaxation in our DFT code, 125 runs (162 atoms): 84 to 815 s each on 16 vCPUs (AMD EPYC, Intel Xeon).", "HSE06 single point in our DFT code, 4 runs (162 atoms): 413 to 590 s each on 16 vCPUs (AMD EPYC)."]}